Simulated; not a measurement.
{"material": "amorphous Fe₇₁B₂₂Zr₇", "nominal_atomic_percent": {"B": 22.0, "Fe": 71.0, "Zr": 7.0}, "how_its_cells_were_made": "The learned potential PET-OMat-S 1.0 cooled 4 melts of about 100 atoms (starting temperature 2400 to 2600 K) at 66 to 72 K/ps, with its pressure corrected to DFT's, to 45% of their starting temperature, and then to 300 K in a few ps. VASP, in r²SCAN at one k-point, with collinear spin from a ferromagnetic start, then relaxed each glass's atoms and volume at 0 K. So fast a quench leaves more disorder than a real glass has, and the composition may really crystallise or unmix.", "cell": "Number 1 of 3. One cell's values scatter about the glass's.", "atoms_in_the_cell": {"B": 22, "Fe": 71, "Zr": 7}, "structure": {"method": "A learned potential's quench, relaxed in r²SCAN by VASP.", "cubic_cell_side_angstrom": 10.352, "positions_angstrom": {"B": [[1.54, 8.17, 8.74], [4.19, 0.85, 0.7], [8.0, 4.39, 0.36], [2.92, 2.25, 3.52], [4.77, 8.83, 5.5], [4.71, 3.49, 9.41], [2.24, 8.95, 10.13], [0.54, 10.2, 6.47], [0.27, 1.12, 9.55], [2.83, 6.28, 5.74], [9.37, 2.58, 2.67], [5.9, 7.89, 1.36], [1.27, 6.46, 2.25], [6.48, 9.95, 9.27], [7.3, 9.17, 2.24], [5.19, 1.67, 4.55], [1.66, 3.09, 4.54], [7.64, 9.35, 6.38], [4.93, 6.42, 0.49], [5.55, 1.88, 1.43], [0.29, 9.04, 7.82], [8.1, 4.21, 5.43]], "Fe": [[8.21, 0.71, 9.95], [4.2, 9.87, 9.29], [7.81, 8.59, 0.35], [2.01, 0.49, 2.74], [9.74, 2.99, 4.79], [5.83, 9.13, 7.39], [6.98, 6.17, 0.44], [9.68, 4.76, 6.82], [1.5, 4.79, 1.19], [8.55, 6.27, 5.22], [10.01, 1.21, 1.16], [5.3, 3.2, 3.18], [7.62, 2.5, 1.05], [9.57, 0.51, 7.94], [4.34, 4.93, 6.22], [6.87, 4.89, 6.93], [6.56, 7.68, 5.32], [3.62, 7.44, 9.44], [6.67, 2.65, 5.45], [9.35, 2.87, 9.33], [0.58, 6.62, 5.92], [1.15, 2.73, 2.53], [3.23, 9.14, 3.84], [5.56, 8.87, 3.3], [0.63, 9.22, 4.42], [5.65, 4.14, 0.87], [3.36, 6.99, 1.89], [5.5, 6.13, 2.57], [3.65, 2.9, 5.38], [6.13, 5.17, 4.68], [5.71, 1.57, 9.67], [9.46, 8.49, 6.19], [8.23, 9.11, 4.22], [1.41, 2.81, 10.15], [0.71, 4.82, 9.05], [6.95, 3.49, 9.15], [4.32, 7.03, 4.52], [9.83, 3.74, 1.05], [8.43, 5.33, 8.86], [1.57, 6.93, 0.05], [1.32, 8.6, 1.9], [7.61, 7.24, 2.78], [5.33, 5.48, 8.81], [7.46, 7.06, 7.52], [6.98, 0.87, 7.56], [3.37, 1.89, 9.18], [6.23, 10.33, 5.24], [3.08, 3.94, 8.03], [6.0, 10.11, 0.96], [2.38, 6.2, 7.85], [4.75, 7.08, 7.07], [8.32, 2.81, 7.14], [3.38, 4.99, 10.24], [8.32, 8.98, 8.45], [3.79, 9.19, 1.29], [10.01, 0.82, 3.53], [8.89, 0.72, 5.67], [5.36, 3.03, 7.46], [0.38, 4.89, 3.54], [3.49, 2.77, 1.3], [1.74, 4.56, 5.96], [1.78, 0.03, 8.46], [10.14, 7.03, 8.32], [9.96, 7.22, 3.48], [9.37, 9.32, 2.04], [1.95, 7.12, 4.03], [1.65, 1.01, 4.99], [4.4, 0.81, 2.9], [0.02, 9.29, 10.03], [5.86, 7.96, 9.55], [2.04, 0.52, 0.43]], "Zr": [[7.94, 4.56, 2.91], [0.95, 2.34, 7.23], [4.12, 0.77, 6.66], [3.2, 4.75, 3.36], [2.47, 8.6, 6.49], [9.55, 6.51, 0.81], [7.28, 1.13, 3.16]]}}, "density": {"method": "The volume that VASP's r²SCAN gave after the learned potential's quench.", "known_error": "Against 31 measured amorphous metals it was 3% high on average, and its root-mean-square error in a change was 9%.", "g_per_cm3": 7.25}}